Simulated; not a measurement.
{"formula": "C18H12F4MnN2O6", "space_group": "P-1", "property": "magnetocrystalline anisotropy and orbital moments", "method": {"name": "r²SCAN with spin–orbit coupling, in the projected form, by second variation", "program": "dft", "known_error": "On insulators with first-row d³ or high-spin d⁵ ions in our tests, it missed the measured anisotropy by up to 0.35 meV per magnetic atom. On eight of those in the DFT code, second variation missed by up to 0.13 meV, which was half of that crystal's measured value, and gave the wrong sign for one with a tiny anisotropy. r²SCAN has no unique form for spins that can tilt. On 60 random magnets with small cells, in the DFT code but with older PAW data and coarser k-meshes, the spin–orbit part in its multicollinear form, which we trust less, differed from the projected form's by a median of 21%, and had the other sign for 6. In the projected form, second variation came within 10% of self-consistent runs for 56 of the 58 of those that had both."}, "notes": ["These values belong to the calculated collinear order, which may well not be the real one, and another order would have others.", "The anisotropy is for 0 K, and includes the dipolar energy.", "The remaining notes are on the crystal's structure and ground state.", "Without a U, the gap in r²SCAN+rVV10 of a compound with moments on an open d shell can be several times too narrow.", "r²SCAN+rVV10 can choose the wrong magnetic order, or give one to a crystal that really has none."], "caution": "Some of these results are doubtful; see the notes after them.", "values": {"anisotropy_constant_MJ_per_m3": 0.0043, "anisotropy_energy_meV_per_magnetic_atom": 0.011, "easy_axis": "[0.39 0 1]", "hard_axis": "[−0.07 1 0.05]", "direction_is_clear_of_the_known_error": false, "spin_magnetisation_T": 0.14}, "structure": {"cell": {"a": 6.893, "b": 7.869, "c": 8.135, "alpha": 93.4, "beta": 109.57, "gamma": 87.85}, "sites": [["N", "2i", 0.0023, 0.1905, 0.8024], ["H", "2i", 0.128, 0.7692, 0.6283], ["H", "2i", 0.1245, 0.3757, 0.9958], ["H", "2i", 0.1276, 0.5972, 0.8002], ["H", "2i", 0.1264, 0.9723, 0.412], ["H", "2i", 0.3428, 0.868, 0.9012], ["H", "2i", 0.3866, 0.9336, 0.0928], ["Mn", "1a", 0, 0, 0], ["C", "2i", 0.0009, 0.436, 0.5632], ["C", "2i", 0.0695, 0.7289, 0.4917], ["C", "2i", 0.0677, 0.8454, 0.3702], ["C", "2i", 0.0703, 0.3484, 0.8561], ["C", "2i", 0.0717, 0.4731, 0.7437], ["C", "2i", 0.3676, 0.1977, 0.267], ["C", "2i", 0.4343, 0.3548, 0.3871], ["C", "2i", 0.4616, 0.3518, 0.5635], ["C", "2i", 0.4738, 0.5056, 0.3254], ["O", "2i", 0.1779, 0.1673, 0.2147], ["O", "2i", 0.285, 0.8703, 0.9959], ["O", "2i", 0.5049, 0.1115, 0.2307], ["F", "2i", 0.4258, 0.2083, 0.6282], ["F", "2i", 0.4511, 0.5137, 0.1561]], "relaxed_in": "r²SCAN+rVV10", "starting_structure": "a measured one from the Crystallography Open Database"}, "ground_state": {"method": "r²SCAN+rVV10", "program": "dft", "energy_above_hull_meV_per_atom": 283, "magnetic_order": "ferromagnetic", "kind_of_order_is_decided_in_this_method": false}, "notes_on_the_results": {"notes": ["Spin–orbit coupling is added to the collinear state by second variation. In r²SCAN the spin moments within atomic spheres are Mn 4.24 μB. Without spin–orbit coupling, and on a rough k-mesh, the gap is about 1.3 eV.", "The easiest direction comes out as [0.39 0 1]. Spins along [1 0.04 0.01] cost 0.0112 meV per magnetic atom more, and along [−0.07 1 0.05], the hardest, 0.0123. The barrier between the first two is K = 0.0043 MJ/m³. K is less than semilocal functionals usually miss by in an insulator, so which direction is easier isn't settled.", "In meV per magnetic atom, the energy along [1 0.04 0.01] less that along [0.39 0 1] is made of +0.0169 from spin–orbit coupling in second variation and −0.0057 from the dipolar fields between the atoms (without a sample's shape). Half the change in each element's spin–orbit energy is N −0.0025, H +0.0000, Mn +0.0115, C +0.0001, O +0.0080, F −0.0001. That splits what two elements cause together equally between them, and would add up to the first part if second order were exact.", "Orbital moments projected on orthogonalised (Löwdin) atomic orbitals are all under 0.002 μB.", "The anisotropy field 2|K|/M would be 0.077 T and the hardness 0.52, but no field, magnetic hardness or energy product is given as a value, since K's sign isn't settled.", "The dipolar part is summed over the spin density of the run without spin–orbit coupling. It leaves out each atom's field on itself, taking an atom to be all the points that lie nearest to it. With touching spheres as the atoms, it would be −0.0052 meV per magnetic atom, in place of −0.0057.", "In its projected form, r²SCAN sees the spin density only along the direction that is being tested, so a tilt of the spins away from that direction has no exchange field.", "The finest k-mesh has 192 points, with a smearing of 0.05 eV. The directions are compared by their free energies at that smearing. The PAW data and the cutoff, of 627 eV, are the defaults of the DFT code.", "The remaining notes are on the crystal's structure and ground state.", "Its volume ends 10% smaller than in the measured structure from which it began. The calculation leaves out thermal and zero-point expansion.", "The magnetic order is undecided, since the lowest states are too close to rank with confidence."]}, "run_times": {"this_property": ["r²SCAN single point (43 atoms, 24 k-points, spin-polarised): 43 s on 4 vCPUs (Intel Xeon).", "NumPy and SciPy, dipolar sum over the spin density: 63 s on 4 vCPUs (Intel Xeon).", "r²SCAN single point with force-theorem magnetic anisotropy, continued from the converged state, 2 runs (43 atoms, 24 k-points, spin-polarised): 89 s and 5.6 min (192-point k-mesh for the non-self-consistent bands) on 4 vCPUs (Intel Xeon).", "Together these used 36 vCPU-minutes."]}}